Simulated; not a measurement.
{"formula": "Ag2CuZnCl6", "space_group": "P1", "property": "effective masses", "method": {"name": "r²SCAN without spin–orbit coupling or phonons, as the bare bands' conductivity masses, averaged over each edge's carriers at 300 K", "program": "The DFT code and BoltzTraP2 26.3.1"}, "notes": ["A carrier's mass is the harmonic mean over directions.", "The distance to the next band is the least at one k-point, among the states within 0.1 eV of the edge.", "A density-of-states mass is that of one band with both spins which would hold as many carriers.", "The moments are held in their order, which a real crystal may have lost at 300 K. Another order, even of nearly the same energy, can halve or double a heavy mass.", "Coordinates of k are in the reciprocal axes of the conventional cell.", "The remaining notes are on the crystal's structure and ground state.", "r²SCAN binds monovalent Cu in halides too weakly against divalent Cu and the metal, by 0.3 to 0.5 eV for each Cu atom in our tests against measurement. So it makes the real CuCl, CuBr and CuI unstable, and halides with less Cu too stable.", "r²SCAN can choose the wrong magnetic order, or give one to a crystal that really has none."], "caution": "Some of these results are doubtful; see the notes after them.", "values": {"electron_mass_mₑ": 5.7, "electron_masses_by_direction_mₑ": {"at 3° from the normal to the bc plane": 3.6, "at 6° from b": 4.9, "at 16° from the normal to the ab plane": 22}, "electron_density_of_states_mass_mₑ": 4.1, "effective_density_of_conduction_states_at_300_K_per_cm3": 2.1e+20, "conduction_bottom_at": "zone-boundary point k = (0, 0.5, −0.5)", "distance_to_the_next_conduction_band_of_its_spin_eV": 2.72, "distance_to_the_conduction_bottom_of_the_other_spin_eV": 2.37, "hole_mass_mₑ": 2.3, "hole_masses_by_direction_mₑ": {"at 11° from [101]": 1.2, "at 16° from [10−1]": 3.0, "at 13° from the normal to the ac plane": 9.6}, "hole_density_of_states_mass_mₑ": 2.6, "effective_density_of_valence_states_at_300_K_per_cm3": 1.1e+20, "valence_top_at": "Γ", "distance_to_the_next_valence_band_of_its_spin_eV": 0.33, "distance_to_the_valence_top_of_the_other_spin_eV": 0.05}, "structure": {"cell": {"a": 6.479, "b": 6.61, "c": 7.04, "alpha": 111.03, "beta": 91.58, "gamma": 119.95}, "sites": [["Ag", "1a", 0, 0, 0], ["Ag", "1a", 0.5952, 1.0952, 0.5537], ["Cu", "1a", 0.257, 0.5804, 0.8649], ["Zn", "1a", 0.6963, 0.4762, 0.1535], ["Cl", "1a", 0.0556, 0.4827, 0.1212], ["Cl", "1a", 0.4002, 0.3182, 0.8438], ["Cl", "1a", 0.4406, 0.1804, 0.2607], ["Cl", "1a", 0.569, 0.8374, 0.7622], ["Cl", "1a", 0.8242, 0.8945, 0.3173], ["Cl", "1a", 0.9749, 0.5977, 0.6994]], "relaxed_in": "r²SCAN", "starting_structure": "a calculated one from the Alexandria database"}, "ground_state": {"method": "r²SCAN", "program": "dft", "energy_above_hull_meV_per_atom": 48, "magnetic_order": "ferromagnetic", "kind_of_order_is_decided_in_this_method": false}, "notes_on_the_results": {"notes": ["The gap of these bands, 0.31 eV, is well under HSE06's, 1.60, but HSE06 can overstate the gaps of such compounds, so either may be the nearer.", "The remaining notes are on the crystal's structure and ground state.", "The crystal's relaxation moved far from the starting structure.", "The magnetic order is undecided, since the lowest states are too close to rank with confidence.", "Without a U, the gap in r²SCAN of a compound with moments on an open d shell can be several times too narrow."], "on_the_method": {"known_error": "We have no test on magnets or on bands as narrow as its electrons', whose masses depend strongly on the functional, and whose real carriers often hop as small polarons."}}, "run_times": {"this_property": ["r²SCAN single point with band energies, 5 runs (10 atoms, 216 k-points, spin-polarised): from 37 s (bands at 127 k-points) to 86 s (bands at 320 k-points) on 16 vCPUs (Intel Xeon), summing to 5.6 min.", "BoltzTraP2, band interpolation and Boltzmann transport (10 atoms, 5 bands, 658 irreducible k-points): 16 s on 4 vCPUs (Intel Xeon).", "Together these used 90 vCPU-minutes."]}}